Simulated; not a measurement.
{"material": "amorphous Zn₅₀In₃₁W₁₉ oxide", "nominal_atomic_percent": {"In": 12.23, "O": 60.55, "W": 7.5, "Zn": 19.72}, "how_its_cells_were_made": "The learned potential PET-MAD-S 1.6 cooled 6 melts of about 98 atoms (starting temperature 2800 to 3300 K) at 62 to 74 K/ps, with its pressure corrected to DFT's, to 45% of their starting temperature, and then to 300 K in a few ps. VASP, in r²SCAN+rVV10 without spin, then relaxed each glass's atoms and volume at 0 K. Springs kept the hot anions from pairing. So fast a quench leaves more disorder than a real glass has, and the composition may really crystallise or unmix.", "cell": "Number 2 of 6. One cell's values scatter about the glass's.", "atoms_in_the_cell": {"In": 12, "O": 58, "W": 7, "Zn": 19}, "structure": {"method": "A learned potential's quench, last relaxed in r²SCAN+rVV10 by our DFT code.", "cubic_cell_side_angstrom": 10.889, "positions_angstrom": {"In": [[9.35, 4.37, 6.39], [4.47, 4.28, 0.92], [5.86, 7.05, 3.47], [0.47, 5.14, 4.13], [6.01, 5.54, 6.84], [1.85, 7.48, 1.4], [3.9, 6.64, 9.62], [7.57, 10.04, 2.59], [6.7, 6.93, 0.43], [3.88, 9.71, 10.01], [0.27, 10.34, 3.17], [6.86, 3.74, 9.29]], "O": [[8.54, 4.22, 10.4], [0.11, 0.55, 7.05], [7.74, 1.79, 8.88], [4.25, 6.83, 7.2], [1.58, 6.41, 5.31], [6.09, 3.05, 0.34], [9.27, 5.15, 4.5], [5.57, 10.58, 1.99], [7.8, 4.94, 7.7], [1.43, 1.32, 3.9], [2.99, 3.31, 10.49], [9.42, 9.3, 2.82], [10.78, 0.7, 1.47], [2.63, 2.45, 7.53], [3.09, 10.56, 1.12], [5.55, 5.38, 10.03], [3.76, 2.28, 1.97], [0.35, 6.4, 2.43], [7.33, 9.88, 9.22], [9.68, 1.41, 3.81], [9.28, 8.52, 7.52], [6.58, 7.68, 7.37], [0.13, 8.6, 0.53], [2.48, 5.34, 8.6], [6.25, 5.6, 4.82], [6.98, 2.9, 5.18], [8.04, 3.14, 2.59], [0.2, 5.91, 10.43], [8.26, 7.16, 9.75], [10.68, 5.29, 7.7], [3.04, 8.93, 5.86], [3.93, 2.82, 4.83], [2.57, 8.12, 10.32], [6.96, 8.15, 2.14], [8.38, 0.11, 6.94], [7.21, 0.21, 4.38], [2.04, 3.96, 3.2], [5.88, 5.47, 1.96], [3.02, 5.81, 0.7], [3.71, 0.17, 3.94], [5.63, 8.59, 5.11], [10.52, 2.62, 8.58], [4.24, 8.15, 2.7], [4.69, 9.74, 7.9], [1.98, 9.06, 2.87], [8.07, 0.86, 1.32], [5.32, 8.12, 10.22], [5.86, 1.05, 6.78], [9.95, 0.04, 9.45], [9.02, 2.28, 6.42], [5.27, 3.73, 7.73], [10.46, 3.34, 1.63], [8.52, 6.15, 1.45], [0.45, 3.56, 5.64], [2.05, 0.17, 9.79], [4.92, 0.66, 10.13], [0.32, 9.53, 5.03], [1.07, 8.23, 7.96]], "W": [[9.42, 1.95, 2.12], [9.42, 1.23, 8.26], [3.92, 9.95, 2.59], [7.83, 8.36, 8.47], [4.58, 8.52, 6.56], [2.83, 2.41, 3.52], [7.4, 1.26, 5.78]], "Zn": [[7.55, 4.4, 4.0], [1.64, 0.93, 8.15], [1.61, 8.17, 4.68], [3.14, 1.45, 0.01], [1.35, 6.5, 7.22], [0.04, 1.68, 5.42], [0.42, 10.45, 10.84], [1.7, 4.78, 10.44], [10.16, 5.18, 1.1], [3.62, 3.73, 8.71], [6.15, 0.42, 8.64], [0.04, 9.42, 6.87], [0.59, 7.81, 9.71], [4.39, 2.33, 6.59], [9.64, 7.66, 1.92], [6.15, 1.19, 0.74], [1.1, 3.77, 7.48], [7.51, 4.35, 1.18], [9.53, 5.4, 9.26]]}}, "density": {"method": "The volume that VASP's r²SCAN+rVV10 gave after the learned potential's quench.", "known_error": "It was 4% from the measured density (root mean square) in 45 oxide glasses and dense films.", "g_per_cm3": 6.22}, "thermal_conductivity": {"method": "Calculated by the harmonic theory of Allen and Feldman, in r²SCAN+rVV10 without spin, by our plane-wave PAW DFT code. That relaxed the cell's atoms again at its volume, to 0.003 eV/Å, and found its force constants by perturbation theory, at 500 eV and Γ. They were interpolated to 4×4×4 wavevectors, with the long-ranged forces of the Born charges. A mode's diffusivity sums its couplings to the others by the heat flux, and we gave that sum's delta function a Gaussian's standard deviation of 0.98 meV, which is four spacings of the lower half of the modes. The modes have Bose–Einstein statistics, and the structure is frozen at every temperature. Anharmonicity, the long free paths of sound waves, any electrons' heat and a film's interfaces are left out.", "known_error": "It usually reads low, and it failed its check on films. For about 55 bulk oxide glasses at room temperature, it gave a median 0.8 of the measured value, and 0.65 to 1.1 for eight in ten. About a quarter of those were measured as diffusivities, which we multiplied by our own heat capacities. For 19 oxide and nitride films the median was 0.8 too, but that range was 0.5 to 1.6, and it predicted the changes between one laboratory's films no better than assuming none. In–Zn and In–Ga–Zn oxides read 0.45 to 0.75, and no oxide of Hf or Zr could be checked. Other temperatures are nearly unchecked, and the cold values can be much lower still, as Si₃N₄'s was at 100 K.", "at_300_k_w_per_m_k": 0.646, "along_x_y_and_z_at_300_k_w_per_m_k": [0.682, 0.637, 0.619], "by_temperature_w_per_m_k": {"100 K": 0.394, "150 K": 0.5, "200 K": 0.569, "250 K": 0.615, "300 K": 0.646, "400 K": 0.684, "500 K": 0.705, "600 K": 0.718}}, "dielectric_response": {"method": "Perturbation theory in r²SCAN+rVV10 by our DFT code, on a shifted 2×2×2 mesh, with the ions' part from the harmonic modes at Γ. One soft mode can dominate that part in a cell.", "known_error": "These weren't themselves checked against measurements. In 356 oxide cells both constants were a median 2% above those of a method in VASP, whose static constant erred by about 25% against measured oxides. That one was 1.6 to 1.8 times too high for five of nine films with much La or Zr, and only 0.4 to 0.6 of the four highest measured constants, those of Nb₂O₅, SrTa₂O₆, LaLuO₃ and a bismuth borate.", "electronic_dielectric_constant": 4.07, "static_dielectric_constant": 12.4, "mean_born_charges_e": {"In": 3.28, "O": -2.0, "W": 4.93, "Zn": 2.21}}, "run_times": ["r²SCAN+rVV10 relaxation, perturbation theory with a field and Allen–Feldman sums in our DFT code (96 atoms): 592 s on 16 vCPUs (AMD EPYC)."]}